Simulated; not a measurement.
{"formula": "CaCuSb", "space_group": "P6_3/mmc", "property": "Raman spectrum", "method": {"name": "harmonic modes at Γ, from force constants by perturbation theory in r²SCAN", "program": "The DFT code, with our own scripts for the modes and their symmetries", "known_error": "In our tests on 8 metals, half of 23 measured Raman lines were met within 2.1%, but three were 13 to 15% off."}, "notes": ["Only a few kinds of bond are examined in naming a mode's motion, so it may also stretch others.", "The lines' areas aren't calculated.", "The k-points can move a metal's low modes far: in our tests a denser mesh raised one by half in one metal, and made a large imaginary one real in another.", "The values leave out spin–orbit coupling."], "caution": "Some of these results are doubtful; see the notes after them.", "structure": {"cell": {"a": 4.432, "c": 8.241}, "sites": [["Ca", "2a", 0, 0, 0], ["Cu", "2c", "1/3", "2/3", 0.25], ["Sb", "2d", "1/3", "2/3", 0.75]], "relaxed_in": "r²SCAN", "starting_structure": "a measured one from the Crystallography Open Database"}, "values": {"lines_allowed_by_symmetry": 2, "strongest_line_cm-1": null, "strongest_line_percent_of_area": null, "strongest_line_efficiency_1e-9_per_cm_per_sr": null, "total_efficiency_1e-9_per_cm_per_sr": null, "lines": [{"frequency_cm-1": 67, "symmetry": "E2g", "kinetic_energy_and_motion": "Sb 61%, Cu 39%"}, {"frequency_cm-1": 202, "symmetry": "E2g", "kinetic_energy_and_motion": "Cu 61%, Sb 39%; stretches Cu–Sb"}], "optical_modes_by_where_symmetry_allows_them": {"Raman": "2E2g", "infrared": "2A2u + 2E1u", "neither Raman nor infrared": "2B1g + B2u + E2u"}}, "ground_state": {"method": "r²SCAN", "program": "dft", "energy_above_hull_meV_per_atom": 0, "magnetic_order": "none"}, "notes_on_the_results": {"notes": ["In r²SCAN the crystal has no gap, so any laser would be in resonance.", "A separate calculation of its harmonic spectrum, by frozen waves, found no imaginary mode at its own wavevectors.", "The remaining notes are on the crystal's structure and ground state.", "The ground state's bands, in r²SCAN, touch or overlap only slightly, and that functional can close a real gap.", "Spin–orbit coupling takes the ground state's density of states at the Fermi level from 0.02 to 0.06 per eV per atom."]}, "run_times": {"this_property": ["r²SCAN DFPT Γ-point phonons with their ground state (6 atoms, 726 k-points): 3.1 min on 16 vCPUs (AMD EPYC)."]}}